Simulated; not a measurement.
{"formula": "GdFe4B", "space_group": "P6/mmm", "property": "orbital make-up of the electronic states", "method": {"name": "r²SCAN, with Löwdin's projections of the states", "program": "our DFT code", "known_error": "In our tests on 61 crystals, our DFT code and VASP agreed within 0.05 eV on a centre and 1 point on a share nine times in ten, but another choice of orbitals often changes a share by 10 to 60% of itself, and typically moves a centre by 0.1 eV, or by 0.3 for an early metal's d and 0.7 for a metal's p."}, "notes": ["Our DFT code projects the states on free atoms' orbitals, made orthogonal by Löwdin's method, and our own script averages over energy, so counts and shares are approximate.", "A shell's centre is the mean energy of the middle 80% of its filled states, over all its element's atoms, and its marks are the means around their 10% and 90% points. Its count includes its share of the bonds, so a formally empty shell has one too.", "r²SCAN puts Gd's filled 4f states about 3 eV too high, and its empty ones too low.", "Energies are from the Fermi level, and states are counted down to −12 eV, or −17 for Gd 5d and B 2p. A shell may have gaps between its marks, so its centre is a mean and needn't be a level. Weight in a distant band can pull a mark far out, and the centre too.", "Densities of states are of both spins, and are converged to about 5%, except beside narrow peaks and in dips. Those at the Fermi level are averaged over about 0.1 eV, so beside a steep edge they take in its tail.", "The rest of the states lies in shells that aren't named, such as most elements' outer s, or in no orbital, as between the atoms. Most metals' empty p shells aren't projected on, so their neighbours' counts and shares take in part of that weight.", "The d shell of Gd is wide enough to take in part of the neighbours' states, so its weight in the filled states and at the Fermi level can be too high.", "These states are calculated without spin–orbit coupling, which would split Gd 4f.", "The remaining notes are on the crystal's structure and ground state.", "r²SCAN can give a metal moments that are too large, or that the real one lacks, and can choose the wrong order."], "caution": "The crystal's structure or ground state is in some doubt; see the notes after the results.", "values": {"filled_shells": {"Gd 5d": {"electrons_per_atom": 2.4, "centre_eV": -2.63, "lower_mark_eV": -5.9, "upper_mark_eV": -0.7}, "Gd 4f": {"electrons_per_atom": 7.0, "centre_eV": -4.79, "lower_mark_eV": -4.9, "upper_mark_eV": -4.7}, "Fe 3d": {"electrons_per_atom": 6.7, "centre_eV": -2.6, "lower_mark_eV": -4.4, "upper_mark_eV": -0.9}, "B 2p": {"electrons_per_atom": 2.7, "centre_eV": -3.82, "lower_mark_eV": -6.0, "upper_mark_eV": -1.2}}, "states_at_the_fermi_level_per_eV_per_atom": 0.39, "mean_states_per_eV_per_atom_in_ranges_from_the_fermi_level": {"−1.5 to 0 eV": 0.92, "−0.3 to 0 eV": 0.4, "0 to 0.3 eV": 0.6, "0 to 1.5 eV": 0.75}, "shares_at_the_fermi_level_percent": {"Fe 3d": 66, "Gd 5d": 11, "B 2p": 9, "Gd 4f": 1, "the rest": 13}, "states_at_the_fermi_level_per_eV_per_atom_of_its_element": {"Gd 5d": 0.26, "Gd 4f": 0.018, "Fe 3d": 0.39, "B 2p": 0.2}}, "structure": {"cell": {"a": 5.093, "c": 7.072}, "sites": [["Gd", "1a", 0, 0, 0], ["Gd", "1b", 0, 0, 0.5], ["Fe", "2c", "1/3", "2/3", 0], ["Fe", "6i", 0.5, 0, 0.2851], ["B", "2d", "1/3", "2/3", 0.5]], "relaxed_in": "r²SCAN", "starting_structure": "a calculated one from the Materials Project"}, "ground_state": {"method": "r²SCAN", "program": "our DFT code", "energy_above_hull_meV_per_atom": 0, "magnetic_order": "ferrimagnetic"}, "notes_on_the_results": {"notes": ["Within 1.5 eV of the Fermi level the density of states, per eV and atom and averaged over about 0.1 eV, is highest (1.72) at −1.30 eV. Within 1.5 eV of the Fermi level it is lowest (0.37) at −0.05 eV.", "The remaining notes are on the crystal's structure and ground state.", "One compound that might be among its lowest competing phases, Gd₂Fe₇B₇ (from the Materials Project, space group Pccn, with 128 atoms in its primitive cell), went uncalculated, so the energy above the hull may be too low."]}, "run_times": {"this_property": ["Our DFT code, r²SCAN single point with density of states (12 atoms, 320 k-points, 2,250-point k-mesh for the density of states, spin-polarised): 40 s on 16 vCPUs (AMD EPYC)."]}}